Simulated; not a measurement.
{"material": "amorphous SnO₂ on monolayer WS₂", "family": "amorphous insulators on monolayer channels", "design": {"channel": "WS2", "host": "Sn", "guest": null, "share": 0.3, "nitrogen": 0}, "what": "one periodic stack of amorphous SnO₂ and monolayer WS₂, with two interfaces", "formula": "Sn40W12H8O84S24", "method": "A stack is periodic, with one perfect trigonal prismatic sheet of 12 formula units between the two faces of a film of the insulator. The film was melted and quenched alone by the learned potential PET-MAD, with every mass set to 25 u, and four hydrogens on each face, which extra anions balance (two H₂O in an oxide). Restraints kept it within 21 Å, the anions apart, and each hydrogen on an anion near its face. That potential, with D3's dispersion, laid the sheet on the film and set the stack's height. Then r²SCAN+rVV10 relaxed its atoms for up to about eight steps at Γ, and r²SCAN at one other k-point lined up the sheet and the film's middle by the potentials at their atoms. The insulator's edges are medians over 6 cells of the glass alone, which PET-MAD quenched and r²SCAN relaxed. They are from PBE0 with 1/ε∞ of exact exchange, in one snapshot of PET-MAD's zero-point and 300 K vibrations. The sheet is cut from the 2H crystal, as r²SCAN+rVV10 relaxes that. Its edges are the free sheet's in HSE06, each moved as spin–orbit coupling moves r²SCAN's. The code is our DFT code, but for the crystal, the spin–orbit shifts and the glass's ε∞, which are VASP's.", "check_against_measurements": {"summary": "This method failed its check, against 20 barriers for holes by photoemission on MoS₂ and WS₂ of one or more layers. A change of insulator was 1.31 eV off (root mean square), where 0.5 was allowed and predicting no change gives 1.28. The values were 1.0 eV off, and the worst, one each of TiO₂ and ZnO, 2.5 eV. Three changes of channel on silica were 0.95 eV off, against 0.57. Six conduction edges by internal photoemission were from 0.4 eV too low to 1.4 eV too high. These figures are from before hydrogen was tethered to the anions in the melt. The channel's gap, which the barrier for electrons subtracts, is unchecked, as are the density, the permittivity and the bonds.", "properties": {}}, "caveats": ["The barriers rest on the dipoles of the film's faces, which the potential and the assumed amount of hydrogen set, and the standard errors leave that out. The potential feels no long-range field, and nothing keeps a film unpolarised. So a stack's barriers are for the film's middle, between faces whose own can differ by 2 eV. An insulator that is grown on a sheet may meet it quite differently, and its screening of the sheet's gap isn't included.", "A stack has a gap if r²SCAN gives it over 0.3 eV at its one k-point. The others are averaged in, and the mean is unsound if they are the majority.", "By our own rule, a cell is partly crystallised if its cations' strongest Bragg peak is over half a perfect crystal's. Glassy ones have 0.15 to 0.4 of it, and some lie between.", "The hybrid's gaps of these glasses can miss those of real films by about 2 eV either way. Silica's is 9.9 eV against a measured 8.9 (Afanas'ev and Stesmans, 2000).", "The quick quench leaves defects in some films, such as molecules of water, or silicon with under four anions."], "this_stack": {"electron_barrier_ev": -1.951, "hole_barrier_ev": 2.75, "r2scan_gap_at_one_k_point_ev": 0.639}, "mean_of_all_stacks": {"electron_barrier_ev": -2.174, "hole_barrier_ev": 2.972, "percent_with_a_gap": 56.25}, "partly_crystallised": false, "strongest_bragg_peak_of_the_cations": 0.229, "closest_pair_across_without_hydrogen": {"atoms": "S–O", "angstrom": 2.8}, "hydrogens_on_no_anion": 0, "oxygens_with_two_or_more_hydrogens": 0, "quench_ps": 15.3, "structure_from_learned_potential": {"lattice_angstrom": [[10.97, 0.0, 0.0], [-5.485, 9.5, 0.0], [0.0, 0.0, 25.966]], "sites_fractional": [["W", 0.1347, 0.6414, 0.0644], ["S", 0.8034, 0.31, 0.0045], ["S", 0.8018, 0.3086, 0.125], ["W", 0.3022, 0.9753, 0.064], ["S", 0.9686, 0.6427, 0.0044], ["S", 0.9701, 0.6433, 0.125], ["W", 0.1364, 0.1424, 0.0653], ["S", 0.802, 0.8082, 0.0048], ["S", 0.8038, 0.8108, 0.1249], ["W", 0.3023, 0.4757, 0.0661], ["S", 0.9705, 0.1434, 0.0048], ["S", 0.9691, 0.1429, 0.1249], ["W", 0.4689, 0.8094, 0.0649], ["S", 0.1372, 0.4751, 0.005], ["S", 0.1349, 0.4762, 0.1256], ["W", 0.47, 0.3098, 0.0654], ["S", 0.1357, 0.9763, 0.0044], ["S", 0.1373, 0.9759, 0.1246], ["W", 0.6366, 0.6428, 0.0657], ["S", 0.3034, 0.3101, 0.0057], ["S", 0.3029, 0.3084, 0.1259], ["W", 0.8033, 0.9761, 0.0644], ["S", 0.4689, 0.6411, 0.0063], ["S", 0.4698, 0.6443, 0.1259], ["W", 0.6366, 0.1426, 0.0643], ["S", 0.3024, 0.8077, 0.0044], ["S", 0.2996, 0.8087, 0.1236], ["W", 0.803, 0.4762, 0.0651], ["S", 0.47, 0.1438, 0.0044], ["S", 0.4696, 0.1414, 0.1242], ["W", 0.9697, 0.8094, 0.0649], ["S", 0.6361, 0.4765, 0.0055], ["S", 0.6369, 0.4766, 0.1255], ["W", 0.9694, 0.3098, 0.065], ["S", 0.6357, 0.9752, 0.0042], ["S", 0.6375, 0.9773, 0.1242], ["Sn", 0.9918, 0.7568, 0.612], ["O", 0.8703, 0.3661, 0.517], ["O", 0.8576, 0.3552, 0.7145], ["Sn", 0.1588, 0.3896, 0.6578], ["Sn", 0.9279, 0.3923, 0.7908], ["O", 0.4742, 0.8865, 0.6109], ["Sn", 0.7718, 0.9599, 0.7968], ["Sn", 0.3468, 0.7509, 0.6664], ["O", 0.1566, 0.5514, 0.2869], ["O", 0.5498, 0.6923, 0.4727], ["Sn", 0.8448, 0.2197, 0.5696], ["O", 0.6864, 0.2927, 0.5877], ["Sn", 0.5865, 0.8507, 0.5352], ["O", 0.3277, 0.7173, 0.4204], ["O", 0.9859, 0.9805, 0.2242], ["O", 0.5492, 0.5084, 0.6511], ["Sn", 0.375, 0.9042, 0.4521], ["O", 0.3938, 0.9115, 0.7156], ["O", 0.9648, 0.1358, 0.555], ["O", 0.8176, 0.1779, 0.3318], ["O", 0.3269, 0.083, 0.2399], ["O", 0.5796, 0.3001, 0.3559], ["O", 0.8611, 0.8397, 0.6477], ["O", 0.7629, 0.9166, 0.3754], ["O", 0.0043, 0.892, 0.3355], ["O", 0.4853, 0.6787, 0.8941], ["O", 0.8845, 0.5545, 0.772], ["O", 0.1636, 0.8349, 0.4442], ["O", 0.2034, 0.1675, 0.5113], ["O", 0.9014, 0.5574, 0.4485], ["O", 0.7734, 0.3041, 0.4094], ["O", 0.8344, 0.3716, 0.8579], ["O", 0.3935, 0.1257, 0.6386], ["O", 0.3613, 0.0826, 0.4305], ["O", 0.7456, 0.7674, 0.8232], ["Sn", 0.4053, 0.2471, 0.4783], ["Sn", 0.4609, 0.2446, 0.2889], ["O", 0.012, 0.7636, 0.8486], ["O", 0.5087, 0.391, 0.5436], ["Sn", 0.9127, 0.7551, 0.7845], ["O", 0.8394, 0.6685, 0.2352], ["O", 0.745, 0.6585, 0.7294], ["O", 0.3509, 0.3614, 0.4316], ["O", 0.1121, 0.4132, 0.7988], ["Sn", 0.5283, 0.0864, 0.5939], ["O", 0.1864, 0.7976, 0.6428], ["O", 0.4387, 0.4974, 0.7963], ["Sn", 0.6593, 0.7279, 0.6729], ["Sn", 0.2323, 0.0987, 0.5792], ["O", 0.3273, 0.7119, 0.7995], ["O", 0.4808, 0.7006, 0.7032], ["Sn", 0.1723, 0.9703, 0.3833], ["O", 0.1888, 0.5626, 0.703], ["O", 0.9313, 0.8513, 0.4569], ["O", 0.2856, 0.3045, 0.6181], ["O", 0.0668, 0.8955, 0.5511], ["O", 0.9574, 0.975, 0.7787], ["Sn", 0.7179, 0.4303, 0.5316], ["Sn", 0.3464, 0.9067, 0.2715], ["O", 0.1186, 0.9956, 0.6407], ["Sn", 0.9549, 0.3898, 0.4455], ["O", 0.391, 0.8073, 0.5151], ["Sn", 0.9316, 0.0998, 0.3702], ["Sn", 0.1782, 0.5546, 0.5508], ["Sn", 0.4426, 0.8107, 0.8572], ["O", 0.3947, 0.0978, 0.538], ["O", 0.2817, 0.1454, 0.3387], ["O", 0.5081, 0.0817, 0.3034], ["Sn", 0.7312, 0.7834, 0.4314], ["O", 0.1458, 0.4922, 0.4769], ["O", 0.5972, 0.7212, 0.5899], ["Sn", 0.4524, 0.5082, 0.5847], ["O", 0.4618, 0.9059, 0.2122], ["O", 0.2895, 0.3931, 0.7121], ["O", 0.0025, 0.1873, 0.6828], ["O", 0.4221, 0.7865, 0.3097], ["Sn", 0.0065, 0.8371, 0.2635], ["O", 0.5803, 0.3272, 0.7181], ["Sn", 0.6317, 0.1421, 0.3663], ["Sn", 0.2554, 0.9625, 0.6947], ["O", 0.6521, 0.0614, 0.5395], ["Sn", 0.3528, 0.552, 0.4491], ["Sn", 0.0008, 0.7348, 0.4931], ["O", 0.3028, 0.5787, 0.615], ["O", 0.4127, 0.3955, 0.2945], ["O", 0.2465, 0.8517, 0.3447], ["O", 0.8923, 0.373, 0.2396], ["O", 0.2497, 0.13, 0.7231], ["O", 0.7517, 0.9429, 0.7167], ["O", 0.0821, 0.2596, 0.3291], ["O", 0.0547, 0.4757, 0.3796], ["Sn", 0.7922, 0.477, 0.2523], ["Sn", 0.2413, 0.6516, 0.3513], ["O", 0.084, 0.6658, 0.55], ["Sn", 0.7692, 0.489, 0.7051], ["O", 0.6435, 0.4907, 0.8856], ["O", 0.8526, 0.4944, 0.3263], ["O", 0.5627, 0.9979, 0.4197], ["Sn", 0.5716, 0.5979, 0.8502], ["Sn", 0.9998, 0.0008, 0.7002], ["O", 0.8712, 0.5687, 0.6415], ["O", 0.9428, 0.1948, 0.4416], ["O", 0.3277, 0.5256, 0.3717], ["Sn", 0.8062, 0.1529, 0.7027], ["O", 0.7281, 0.1175, 0.6342], ["O", 0.6839, 0.6123, 0.3924], ["Sn", 0.9773, 0.3834, 0.309], ["O", 0.0863, 0.0869, 0.4134], ["O", 0.051, 0.8472, 0.7244], ["O", 0.0363, 0.3901, 0.6], ["O", 0.635, 0.9614, 0.8434], ["O", 0.6013, 0.3417, 0.2328], ["Sn", 0.4061, 0.3072, 0.6878], ["O", 0.3506, 0.9022, 0.8912], ["O", 0.333, 0.5082, 0.5273], ["O", 0.8295, 0.1661, 0.7795], ["O", 0.6155, 0.3628, 0.4636], ["Sn", 0.2971, 0.5386, 0.7649], ["Sn", 0.2843, 0.3305, 0.3531], ["O", 0.154, 0.8009, 0.2403], ["Sn", 0.9864, 0.0618, 0.4875], ["Sn", 0.7372, 0.4676, 0.394], ["O", 0.7661, 0.9219, 0.4923], ["O", 0.8301, 0.6373, 0.5434], ["H", 0.4267, 0.8101, 0.2015], ["H", 0.3655, 0.0995, 0.2054], ["H", 0.8875, 0.9505, 0.2209], ["H", 0.459, 0.7394, 0.289], ["H", 0.6689, 0.4357, 0.8635], ["H", 0.4187, 0.9874, 0.9083], ["H", 0.8789, 0.4642, 0.8733], ["H", 0.1056, 0.8441, 0.851]]}, "structure_after_r2scan": {"lattice_angstrom": [[10.97, 0.0, 0.0], [-5.485, 9.5, 0.0], [0.0, 0.0, 25.966]], "sites_fractional": [["W", 0.055, 0.5496, 0.0582], ["S", 0.7229, 0.2178, 0.9972], ["S", 0.7221, 0.2171, 0.1185], ["W", 0.2215, 0.8833, 0.0579], ["S", 0.889, 0.5499, 0.9975], ["S", 0.8876, 0.5501, 0.1185], ["W", 0.0558, 0.0502, 0.0576], ["S", 0.723, 0.7166, 0.9964], ["S", 0.7219, 0.7176, 0.1175], ["W", 0.2217, 0.3837, 0.058], ["S", 0.8904, 0.0519, 0.9969], ["S", 0.8881, 0.0493, 0.1177], ["W", 0.3892, 0.7172, 0.0572], ["S", 0.0554, 0.3841, 0.9975], ["S", 0.0551, 0.3832, 0.1187], ["W", 0.3887, 0.2183, 0.0574], ["S", 0.0559, 0.8836, 0.9972], ["S", 0.055, 0.8835, 0.1184], ["W", 0.5555, 0.5507, 0.0571], ["S", 0.2217, 0.2176, 0.9972], ["S", 0.222, 0.2169, 0.1183], ["W", 0.7227, 0.8835, 0.0564], ["S", 0.3873, 0.5492, 0.9973], ["S", 0.3896, 0.5512, 0.118], ["W", 0.5568, 0.051, 0.0576], ["S", 0.2208, 0.7161, 0.9975], ["S", 0.2224, 0.7167, 0.1179], ["W", 0.7217, 0.3833, 0.0578], ["S", 0.389, 0.0508, 0.9979], ["S", 0.3897, 0.0518, 0.1174], ["W", 0.8889, 0.7172, 0.0576], ["S", 0.5555, 0.3835, 0.997], ["S", 0.5549, 0.3847, 0.1177], ["W", 0.8889, 0.2175, 0.0578], ["S", 0.5552, 0.8846, 0.9966], ["S", 0.5582, 0.8839, 0.1168], ["Sn", 0.0178, 0.7707, 0.6131], ["O", 0.897, 0.3927, 0.5177], ["O", 0.8955, 0.3888, 0.719], ["Sn", 0.1875, 0.4132, 0.6586], ["Sn", 0.9604, 0.4198, 0.7954], ["O", 0.4964, 0.9144, 0.6133], ["Sn", 0.7946, 0.984, 0.7975], ["Sn", 0.3708, 0.7786, 0.6686], ["O", 0.1831, 0.5791, 0.2877], ["O", 0.5771, 0.7189, 0.4739], ["Sn", 0.8682, 0.2476, 0.5712], ["O", 0.71, 0.3195, 0.5873], ["Sn", 0.6126, 0.8779, 0.5347], ["O", 0.3604, 0.7443, 0.421], ["O", 0.9823, 0.0143, 0.2606], ["O", 0.5765, 0.5345, 0.6517], ["Sn", 0.4009, 0.9298, 0.4506], ["O", 0.4133, 0.9331, 0.719], ["O", 0.9851, 0.1604, 0.5558], ["O", 0.8395, 0.2077, 0.3309], ["O", 0.3452, 0.1085, 0.2406], ["O", 0.5975, 0.3248, 0.357], ["O", 0.8856, 0.8563, 0.6458], ["O", 0.7891, 0.9433, 0.375], ["O", 0.0137, 0.8732, 0.351], ["O", 0.5124, 0.7034, 0.897], ["O", 0.925, 0.5909, 0.7771], ["O", 0.1887, 0.8589, 0.4484], ["O", 0.223, 0.1903, 0.5128], ["O", 0.9192, 0.5838, 0.452], ["O", 0.7992, 0.3341, 0.4085], ["O", 0.8697, 0.3906, 0.8624], ["O", 0.4224, 0.1563, 0.6407], ["O", 0.3824, 0.1079, 0.4326], ["O", 0.7738, 0.795, 0.8253], ["Sn", 0.4282, 0.2716, 0.4808], ["Sn", 0.4802, 0.2682, 0.2889], ["O", 0.0396, 0.8209, 0.8553], ["O", 0.5378, 0.4237, 0.5434], ["Sn", 0.9468, 0.7902, 0.7887], ["O", 0.8505, 0.6951, 0.2384], ["O", 0.7791, 0.6909, 0.7308], ["O", 0.3739, 0.3848, 0.4338], ["O", 0.1408, 0.431, 0.7988], ["Sn", 0.5512, 0.1135, 0.5953], ["O", 0.211, 0.8309, 0.646], ["O", 0.4724, 0.5271, 0.7969], ["Sn", 0.6835, 0.7484, 0.6732], ["Sn", 0.253, 0.1265, 0.5821], ["O", 0.3509, 0.7297, 0.8006], ["O", 0.5088, 0.7283, 0.7039], ["Sn", 0.1943, 0.9929, 0.3873], ["O", 0.2164, 0.5861, 0.704], ["O", 0.9558, 0.8812, 0.4633], ["O", 0.3128, 0.3354, 0.6177], ["O", 0.0965, 0.9222, 0.5578], ["O", 0.9808, 0.0042, 0.7789], ["Sn", 0.744, 0.457, 0.5309], ["Sn", 0.3599, 0.932, 0.2741], ["O", 0.1546, 0.0505, 0.6489], ["Sn", 0.9797, 0.4207, 0.4457], ["O", 0.4196, 0.8403, 0.5155], ["Sn", 0.9524, 0.1294, 0.3685], ["Sn", 0.2027, 0.5773, 0.5519], ["Sn", 0.4611, 0.829, 0.8596], ["O", 0.4169, 0.1279, 0.5408], ["O", 0.2952, 0.1623, 0.339], ["O", 0.532, 0.1078, 0.3021], ["Sn", 0.7598, 0.8136, 0.432], ["O", 0.1708, 0.5212, 0.4775], ["O", 0.622, 0.7482, 0.5898], ["Sn", 0.477, 0.5344, 0.5856], ["O", 0.4341, 0.9021, 0.2087], ["O", 0.3198, 0.4167, 0.7127], ["O", 0.027, 0.2138, 0.6839], ["O", 0.4461, 0.8124, 0.3079], ["Sn", 0.0068, 0.8513, 0.2759], ["O", 0.6225, 0.3621, 0.719], ["Sn", 0.6547, 0.1711, 0.3654], ["Sn", 0.2826, 0.9966, 0.6988], ["O", 0.6766, 0.0874, 0.5421], ["Sn", 0.3798, 0.5776, 0.45], ["Sn", 0.0265, 0.7628, 0.4961], ["O", 0.3287, 0.6058, 0.6159], ["O", 0.432, 0.4178, 0.297], ["O", 0.2852, 0.885, 0.3516], ["O", 0.9164, 0.4042, 0.2399], ["O", 0.3169, 0.1698, 0.7343], ["O", 0.7817, 0.9697, 0.7153], ["O", 0.1053, 0.2923, 0.3309], ["O", 0.0775, 0.5123, 0.3801], ["Sn", 0.8119, 0.5039, 0.2507], ["Sn", 0.2709, 0.679, 0.3519], ["O", 0.1103, 0.6906, 0.5527], ["Sn", 0.8102, 0.5238, 0.7103], ["O", 0.6849, 0.5198, 0.8798], ["O", 0.8697, 0.5209, 0.3258], ["O", 0.5901, 0.0303, 0.4198], ["Sn", 0.6008, 0.6263, 0.8523], ["Sn", 0.0024, 0.0135, 0.6992], ["O", 0.9033, 0.5868, 0.6444], ["O", 0.9688, 0.2272, 0.4406], ["O", 0.3474, 0.5461, 0.3735], ["Sn", 0.8356, 0.1865, 0.7049], ["O", 0.7545, 0.1507, 0.637], ["O", 0.7027, 0.636, 0.3963], ["Sn", 0.0001, 0.4171, 0.3095], ["O", 0.1052, 0.1124, 0.413], ["O", 0.0773, 0.8797, 0.7266], ["O", 0.0628, 0.4145, 0.6009], ["O", 0.6487, 0.9796, 0.8399], ["O", 0.6209, 0.3665, 0.2337], ["Sn", 0.4437, 0.3352, 0.6911], ["O", 0.3433, 0.8987, 0.8872], ["O", 0.3574, 0.533, 0.5278], ["O", 0.8535, 0.1893, 0.7813], ["O", 0.6378, 0.3828, 0.4643], ["Sn", 0.3259, 0.5604, 0.7653], ["Sn", 0.3033, 0.35, 0.3553], ["O", 0.1585, 0.8242, 0.2521], ["Sn", 0.0099, 0.095, 0.487], ["Sn", 0.7583, 0.4935, 0.3942], ["O", 0.7885, 0.9577, 0.4898], ["O", 0.8582, 0.6625, 0.5473], ["H", 0.3593, 0.814, 0.1952], ["H", 0.3807, 0.118, 0.2057], ["H", 0.9108, 0.9919, 0.2348], ["H", 0.4697, 0.7638, 0.2822], ["H", 0.617, 0.4203, 0.882], ["H", 0.3826, 0.965, 0.9155], ["H", 0.845, 0.4627, 0.8688], ["H", 0.1364, 0.8413, 0.8548]]}, "definitions": "The barrier for holes is the channel's valence edge less the insulator's, and that for electrons is the insulator's conduction edge less the channel's. By our own rule, the glass's valence edge passes over one filled level for every 20 anions, which in oxides usually puts it 0.2 to 0.7 eV under the highest, and with nitrogen can put it further. Its conduction edge passes over up to as many empty levels that are spread over fewer than ten atoms.", "run_times": ["r²SCAN and HSE06 on the channel in our DFT code, 2 runs (3 to 12 atoms): 22 to 28 s each on 16 vCPUs (AMD EPYC, Intel Xeon).", "melt, quench and vibrations of the glass with PET-MAD, 6 runs (111 atoms): 838 to 2,584 s each on 4 vCPUs (AMD EPYC, Intel Xeon).", "r²SCAN relaxation of the glass in our DFT code, 6 runs (111 atoms): 96 to 337 s each on 16 vCPUs (AMD EPYC).", "levels of the glass in our DFT code, once with HSE06 and twice with dielectric-dependent PBE0, 6 runs (111 atoms): 281 to 1,157 s each on 16 vCPUs (AMD EPYC, Intel Xeon).", "melt and quench of the film with PET-MAD, 16 runs (132 atoms): 1,699 to 2,839 s each on 4 vCPUs (AMD EPYC).", "relaxation of the sheet on the film with PET-MAD and D3, 16 runs (168 atoms): 513 to 795 s each on 4 vCPUs (AMD EPYC).", "r²SCAN+rVV10 relaxation of the stack in our DFT code, 16 runs (168 atoms): 69 to 155 s each on 16 vCPUs (AMD EPYC, Intel Xeon)."]}